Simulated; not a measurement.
{"formula": "ZnSe", "space_group": "P6_3mc", "property": "relaxed structure and formation energy", "method": {"name": "r²SCAN", "program": "dft", "known_error": "On compounds other than oxides and halides in our tests, it missed measured formation enthalpies by 0.06 eV per atom and volumes by 1.6% on average. Its competing phases and elements may have used one too. Put on one zero, their energies agreed within 0.13 meV per atom in nine of ten, but about one magnetic run in fifty ended in another state."}, "notes": ["A learned potential took the relaxation's first steps, and DFT finished it. No distortion of lower symmetry was looked for, except any that an order of spins or orbitals brings, so the crystal may be unstable against one.", "The hull is built from a list of measured and predicted phases of these elements, in the same method. Most of those were relaxed by a learned potential and then loosely by DFT, which in a few left the potential's cell as it was.", "The formation energy is relative to hcp Zn and trigonal Se.", "The gap in r²SCAN is typically 20 to 30% too narrow, by our tests."], "values": {"formation_energy_eV_per_atom": -0.847, "energy_above_hull_meV_per_atom": 0, "cohesive_energy_eV_per_atom": 2.85, "band_gap_eV": 1.92, "gap_is_direct": true, "least_direct_gap_eV": 1.92, "density_g_per_cm3": 5.27, "volume_Å3_per_atom": 22.76, "magnetic_order": "none", "dimensions_of_bonding": 3, "is_polar": true, "nearest_neighbours_Å": {"Zn–Se": 2.45}, "neighbours": {"Zn": "4 Se (3 at 2.45 and 1 at 2.46 Å) [ZnSe₄ tetrahedron]", "Se": "4 Zn (3 at 2.45 and 1 at 2.46 Å)"}, "lowest_mixture_of_other_formulas": [{"formula": "ZnSe2", "space_group": "Pa-3", "share_of_atoms": 0.75, "formation_energy_eV_per_atom": -0.432, "structure_is_from": "the Materials Project"}, {"formula": "Zn", "share_of_atoms": 0.25}], "energy_above_that_mixture_meV_per_atom": -523}, "measured": ["Measured at an unlisted temperature: a = 3.980 Å and c = 6.530 Å (Wyckoff, Crystal Structures, volume 1, 1963; COD 9008879). The relaxed volume is 1.6% larger. In the measured cell, the relaxed fractional coordinates put every atom within 0.04 Å of its measured place.", "The measured band gap is 2.87 eV, at 15 K, by transmission spectroscopy, on a single crystal, taken here to be of the form with space group P6_3mc (Liang et al., 1967).", "The measured melting point is 1799 K (quoted by Brebrick and Liu, Journal of Phase Equilibria, 1996).", "A measured gap includes the effects of vibrations and of spin–orbit coupling, which usually narrow it, and an optical one is lower again by the exciton's binding. Where the gap is indirect, a value that isn't said to be direct or indirect may be the lowest direct gap.", "Measured: band gap 2.8 eV (wurtzite).", "Measured: band gap 2.8 eV (wurtzite, 0 K, direct).", "Measured: band gap 2.8 eV (wurtzite, 300 K, direct).", "Measured on ZnSe (F-43m): cohesive energy 2.58 eV per atom (heats of formation).", "Measured on ZnSe (F-43m): cohesive energy 124.5 kcal/mol.", "Measured on ZnSe (F-43m): cohesive energy 2.699 eV per atom.", "Measured: density 5.26 g/cm³ (wurtzite, 300 K).", "Measured: density 5.266 g/cm³ (wurtzite).", "Measured on ZnSe (F-43m): formation enthalpy -164 kJ/mol (experimental value from handbooks).", "Measured on ZnSe (F-43m): formation enthalpy -163 kJ/mol, or -0.846 eV/atom.", "Measured on ZnSe (cubic, F-43m): formation enthalpy -168 kJ/mol.", "Measured: volume 22.39 Å³/atom (diffraction)."], "structure": {"cell": {"a": 4, "c": 6.57}, "sites": [["Zn", "2b", "1/3", "2/3", 0], ["Se", "2b", "1/3", "2/3", 0.374]], "relaxed_in": "r²SCAN", "before_relaxation": {"source": "a measured one from the Crystallography Open Database", "space_group": "P6_3mc", "cell": {"a": 3.98, "c": 6.53}, "sites": [["Zn", "2b", "1/3", "2/3", 0], ["Se", "2b", "1/3", "2/3", 0.385]]}}, "notes_on_the_results": {"notes": ["Through its 4 Se, Zn shares corners with 12 Zn (Zn–Se–Zn 109 to 110°).", "Another structure of this formula, a measured one (COD 9008857) in space group F-43m, lies 4 meV per atom below the crystal, which counts as a tie, and has nearly the same volume.", "The relaxed crystal is itself among the listed phases, one from the Materials Project, and the Materials Project or the COD lists a sample in its space group.", "No moments survive from a start with parallel spins.", "The band gap is direct, at Γ."]}, "run_times": {"relaxation_and_ground_state": ["r²SCAN single point, 2 runs (4 atoms): 4 s (144 k-points, spin-polarised) and 4 s (486 k-points) on 4 vCPUs (AMD EPYC).", "r²SCAN relaxation (4 atoms, 144 k-points, 4 steps): 4 s on 4 vCPUs (AMD EPYC).", "r²SCAN single point with band energies, 2 runs (4 atoms, 144 k-points): 3 s (bands at 3 k-points) and 4 s (bands at 74 k-points) on 4 vCPUs (AMD EPYC).", "Together these used 76 vCPU-seconds."]}}